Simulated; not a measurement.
{"formula": "Na2MgHf2Te6", "space_group": "C2/m", "property": "orbital make-up of the electronic states", "method": {"name": "r²SCAN+rVV10, with Löwdin's projections of the states", "program": "our DFT code", "known_error": "In our tests on 61 crystals, our DFT code and VASP agreed within 0.05 eV on a centre and 1 point on a share nine times in ten, but another choice of orbitals often changes a share by 10 to 60% of itself, and typically moves a centre by 0.1 eV, or by 0.3 for an early metal's d and 0.7 for a metal's p."}, "notes": ["Our DFT code projects the states on free atoms' orbitals, made orthogonal by Löwdin's method, and our own script averages over energy, so counts and shares are approximate.", "A shell's centre is the mean energy of the middle 80% of its filled states, over all its element's atoms, and its marks are the means around their 10% and 90% points. Its count includes its share of the bonds, so a formally empty shell has one too.", "Energies are from the valence-band top, and states are counted down to −17 eV. A shell may have gaps between its marks, so its centre is a mean and needn't be a level. Weight in a distant band can pull a mark far out, and the centre too.", "The shares of the highest filled and the lowest empty state are means over any states that are degenerate with them. Those within 0.3 eV can differ, since a flatter band nearby can outweigh that state.", "The rest of the states lies in shells that aren't named, such as most elements' outer s, or in no orbital, as between the atoms. Most metals' empty p shells aren't projected on, so their neighbours' counts and shares take in part of that weight.", "These states are calculated without spin–orbit coupling, which would split Hf 5d and Te 5p.", "The remaining notes are on the crystal's structure and ground state.", "Without spin–orbit coupling, a narrow gap in r²SCAN+rVV10 of a compound of Sb, Te, Hg or Tl can be too wide as well as too narrow.", "With spin–orbit coupling a gap in r²SCAN+rVV10 is usually too narrow, so it needn't be nearer the real one than the gap without."], "structure": {"cell": {"a": 7.155, "b": 12.473, "c": 7.834, "beta": 107.78}, "sites": [["Na", "4g", 0, 0.1631, 0], ["Mg", "2c", 0, 0, 0.5], ["Hf", "4h", 0, 0.3319, 0.5], ["Te", "4i", 0.2698, 0, 0.2776], ["Te", "8j", 0.2457, 0.1693, 0.7242]], "relaxed_in": "r²SCAN+rVV10", "starting_structure": "a calculated one from the Alexandria database"}, "values": {"filled_shells": {"Hf 5d": {"electrons_per_atom": 2.7, "centre_eV": null, "lower_mark_eV": null, "upper_mark_eV": -1.5}, "Te 5s": {"electrons_per_atom": 1.8, "centre_eV": -10.88, "lower_mark_eV": -11.5, "upper_mark_eV": -9.1}, "Te 5p": {"electrons_per_atom": 4.8, "centre_eV": -2.43, "lower_mark_eV": -4.1, "upper_mark_eV": -0.9}}, "shares_within_0.3_eV_of_the_valence_band_top_percent": {"Te 5p": 94, "Hf 5d": 4, "the rest": 2}, "shares_within_0.3_eV_of_the_conduction_band_bottom_percent": {"Hf 5d": 72, "Te 5p": 13, "Te 5s": 1, "the rest": 14}, "shares_of_the_highest_filled_state_percent": {"Te 5p": 98, "the rest": 2}, "shares_of_the_lowest_empty_state_percent": {"Hf 5d": 74, "Te 5p": 11, "Te 5s": 2, "the rest": 14}}, "ground_state": {"method": "r²SCAN+rVV10", "program": "our DFT code", "energy_above_hull_meV_per_atom": 18, "magnetic_order": "none"}, "notes_on_the_results": {"notes": ["Part of Hf 5d lies far down, among the s bands, which pull its lower mark down to −8.7 eV, and can pull its centre too, which comes out at −3.15 eV, so neither is given as a value."]}, "run_times": {"this_property": ["Our DFT code, r²SCAN+rVV10 single point with density of states (11 atoms, 100 k-points, 800-point k-mesh for the density of states): 72 s on 16 vCPUs (Intel Xeon)."]}}